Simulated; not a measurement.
{"title": "A matched pair for the selective deposition of HfO₂: Hf(NO₃)₄, with no inhibitor, on Cu(111) and on ZrO₂", "precursor": "Hf(NO₃)₄ [tetrakis(nitrato)hafnium]", "series": ["Selective deposition: each precursor, with no inhibitor, on two surfaces. The first is bare Cu(111), and the second is hydroxylated monoclinic ZrO₂(-111), with 4.5 bridging OH per nm²", "Selective deposition: Hf(NO₃)₄ [tetrakis(nitrato)hafnium], with no inhibitor, on two surfaces. The first is bare Cu(111), and the second is each member in turn"], "method": "Plane-wave PAW DFT, on periodic slabs. Learned potentials quenched any glass and proposed the poses and paths, and r²SCAN+rVV10 refined the lowest, so it gives the structures, bond lengths and charges. The other functionals' energies are single points on those structures, with hybrids only where the slab has a gap. A lower pose or path may exist, and only a few sorts of first reaction were searched.", "known_errors": "Such calculations failed our test of whether they predict a measured selectivity. A kinetic rule, which we fixed beforehand, turned their energies into a call of growth on one surface, on the other, or with no selectivity. It was right for 22 of 50 published cases (44%), where always saying “no selectivity” is right for 25. Of the 25 selective cases it got 6 and had 3 backwards, and it called 9 of the other 25 selective. Where all the functionals agreed it was right for 19 of 38. On 24 further cases it got 11, as does that same guess. This tests the slabs, the energies and that rule together, and says nothing of any one energy's accuracy. The simpler comparisons of rates that are given here weren't tested themselves, and neither they nor the methods' agreement should be read as a forecast of whether or where a film grows. Each surface is one small, ideal patch, which is taken to stay as it is. A rate is that of the most reactive site that was found, however scarce, so a face with few such sites can seem as reactive as one with many. Steps, grain boundaries, dirt, later reactions, the precursor's decomposition in the gas and the growth of nuclei are left out, so a ratio of first steps' rates isn't a film's selectivity. This method's transition states missed our check against measurements: r²SCAN+rVV10 put 18 of 19, mostly of small molecules on silicon and metals, lower against the gas than experiments do, and was off by 0.38 eV on average (76% of their mean size, or 3.7 decades in a rate at 250 °C), and rev-vdW-DF2 by 0.30 eV (59%). A second check judged r²SCAN+rVV10's mean errors by pass marks that we fixed beforehand. Its measurements are mostly of small molecules, and its desorptions mostly of weakly bound ones, near 200 K. The 55 free-energy barriers to desorption from metals were 22% off, mostly too high, which passes, but is no better than guessing one value for all (rev-vdW-DF2 was 30% off, mostly too low, and misses). Without Au and Ag r²SCAN+rVV10's error is 32%, which would miss. The 31 on bare oxides and graphite were 18% off, which passes (rev-vdW-DF2 was 29% off, and misses). The 20 prefactors of desorption were 1.5 decades off, mostly too high, which only just passes, but is no better than guessing one value for all. The 16 free-energy barriers to a first reaction on metals were 26% off, mostly too low, which misses (rev-vdW-DF2 was 26% off, mostly too low, and misses). The 14 free-energy barriers to a layer's decomposition on metals were 51% off, mostly too high, which misses, and is no better than guessing one value for all (rev-vdW-DF2 was 50% off, and misses). The worst was four times too high, in a perfect layer that left its fragments no free site, and 3 more layers gave no value. The 10 chances that a precursor reacts at a collision were 4.2 decades off, too high in 8, which misses, and is no better than guessing one value for all (rev-vdW-DF2 was 4.0 decades off, too high in 8, and misses). About half of those references are our estimates from the dose that saturates a face, whereas the calculation is for its best site. The 12 chances that H₂ or CH₄ reacts at a collision with a metal were 1.6 decades off, too high in 12, which passes (rev-vdW-DF2 was 1.0 decades off, too high in 10, and passes). The 43 full layers' densities were 27% off, which misses. On metals the outcome was right for 42 of 43 molecules that react on heating, and 18 of 27 that leave whole, which misses. Another 5 of its slowest cases hadn't ended. No rate was checked for a precursor of Mo, Ru or Hf, on a native oxide, or for any precursor on a layer.", "definitions": "Energies are electronic ones, in eV, with no zero-point term. A binding energy, a top and a reaction energy count from the surface and the molecule apart, and are negative where they lie lower. A reaction's top is its highest saddle, or what stands in for one, and its products may lie higher still. Its barrier is that top above the whole molecule's bound state, as it's given. No barrier was searched between that state and the gas or a path's start, so the desorption barrier is taken as the binding's size. A reaction's values are those of the site where its path was followed, and its product may lie lower at another. A table of the fastest reaction's rates takes each method's own fastest at each temperature. A star marks what is bound to the surface, and ·H a molecule or ligand that has taken up a hydrogen.", "rates": {"about": "Rates are by transition-state theory, from each named method's energies on r²SCAN+rVV10's structures, with a value for each temperature. The spread is the range of the methods' logarithms. rev-vdW-DF2 and optB88-vdW are close kin, so their agreement shows little. Gases are ideal, with their translation, rigid rotation, symmetry number and spin. Calculated vibrations are r²SCAN+rVV10's harmonic ones, of the whole molecule and of the surface's light atoms that it engages. A small imaginary one counts as real, and any under 50 cm⁻¹ is raised to that. Every site is taken to cover 0.2 nm², to match the calculated one, to ignore its neighbours and to trap each molecule that strikes it while it's empty. Desorption follows from that by detailed balance. “At once” marks a constant over kT/h, about 10¹³ s⁻¹, where this theory fails and no spread is given. A reaction's rate is how fast an unreacted site is converted for good, if that were its only reaction. A product can fall back until its by-product leaves, or until a further step uses it up, which is assumed to take a second. Only the time that a site spends unreacted is counted, so a rate can exceed that step's. A reaction with no barrier, whose product lies below the bound molecule, is taken straight from the gas, with no wait as that molecule, so its rate is an upper limit. The rate includes the wait for a molecule, so it can't exceed the collisions, and methods that all reach that limit may still differ on the barrier. Tunnelling, other conformers and a weakly bound molecule's free gliding are left out, so the spread isn't the whole error. These are single steps on an ideal face, and not rates of growth.", "celsius": [150, 250, 350], "pressures_Pa": {"precursor": 10}}, "surfaces": {"Cu(111)": {"is": "bare Cu(111)", "work_function_eV": {"r²SCAN+rVV10": 4.93}}, "ZrO₂": {"is": "hydroxylated monoclinic ZrO₂(-111), with 4.5 bridging OH per nm²", "note": "Every OH bridges two Zr, whereas half of those on the like face of HfO₂ are terminal, so the two differ in their sites as well as their cation.", "slab's_band_edges_from_the_vacuum_eV": {"r²SCAN+rVV10": {"highest_filled": -6.52, "lowest_empty": -2.09}, "HSE06-D3(BJ)": {"highest_filled": -7.22, "lowest_empty": -1.67}}}}, "precursor_on_the_clean_surfaces": {"Cu(111)": {"cell": "0.88 nm², 64 atoms before the gas, 4×4 k-points and 540 eV", "doubts": ["Some of these results are doubtful; see the notes after them."], "whole_molecule": {"held_by": "5 bonds between its O and the face's Cu", "shortest_distances_Å": {"its O to the face's Cu": 1.96}, "its_most_stretched_bond": "N–O, by 22%", "bader_charge_of_the_bound_molecule_e": -1.46, "binding_energy_eV": {"r²SCAN+rVV10": -1.46, "rev-vdW-DF2": -0.7, "optB88-vdW": -1.02, "spread": "0.76 eV (52%)"}, "vibrations": "calculated", "desorption": {"log10_prefactor_per_second_at_250_C": 18.3, "log10_rate_constant_per_second": {"r²SCAN+rVV10": [1.0, 4.4, 6.6], "rev-vdW-DF2": [10.1, 11.7, 12.8], "optB88-vdW": [6.3, 8.6, 10.2], "spread": [9.1, 7.3, 6.2]}}}, "fastest_reaction_by_r²SCAN+rVV10_at_250_C": {"equation": "Hf(NO₃)₄ → HfN₄O₁₂*, with its ring open", "doubts": ["Some of these results are doubtful; see the notes after them."], "sort": "scission of its N–O bond", "bader_charge_of_the_gas's_atoms_at_its_end_e": -1.49, "reaction_energy_eV": {"r²SCAN+rVV10": -3.5, "rev-vdW-DF2": -2.69, "optB88-vdW": -3.04, "spread": "0.81 eV (23%)"}, "vibrations": "calculated", "notes_on_the_results": {"doubts": ["No barrier was found on the path to its product, so its rate is an upper limit.", "Its reaction energy is that of a lower form of the product, to which no way was calculated."]}}, "log10_rate_of_the_fastest_reaction_per_site_per_second": {"r²SCAN+rVV10": [4.1, 4.0, 4.0], "rev-vdW-DF2": [4.1, 4.0, 4.0], "optB88-vdW": [4.1, 4.0, 4.0], "spread": [0.0, 0.0, 0.0]}, "notes_on_the_results": {"doubts": ["The bound molecule has a bond far longer than in the gas (N–O, by 22%), so it's only loosely called whole."]}}, "ZrO₂": {"cell": "1.33 nm², 126 atoms before the gas, 1×1 k-points and 540 eV", "doubts": ["Some of these results are doubtful; see the notes after them."], "whole_molecule": {"held_by": "2 bonds between its Hf and the face's O, 3 bonds between its O and the face's Zr and 2 hydrogen bonds between its O and the face's H", "shortest_distances_Å": {"its Hf to the face's O": 2.09, "its O to the face's Zr": 2.3, "its O to the face's H": 1.79}, "its_most_stretched_bond": "Hf–O, by 63%", "bader_charge_of_the_bound_molecule_e": -0.28, "binding_energy_eV": {"r²SCAN+rVV10": -3.74, "rev-vdW-DF2": -3.12, "optB88-vdW": -3.48, "HSE06-D3(BJ)": -3.84, "ωB97M-V": -3.94, "spread": "0.82 eV (22%)"}, "vibrations": "calculated", "desorption": {"log10_prefactor_per_second_at_250_C": 19.9, "log10_rate_constant_per_second": {"r²SCAN+rVV10": [-23.4, -15.1, -9.5], "rev-vdW-DF2": [-16.1, -9.2, -4.6], "optB88-vdW": [-20.4, -12.7, -7.5], "HSE06-D3(BJ)": [-24.6, -16.1, -10.3], "ωB97M-V": [-25.9, -17.1, -11.2], "spread": [9.8, 7.9, 6.6]}}}, "fastest_reaction_by_r²SCAN+rVV10_at_250_C": {"equation": "O–H* + Hf(NO₃)₄ → O–Hf(NO₃)₃* + HNO₃", "doubts": ["Its top is the highest structure on the lowest way through all that DFT's search calculated, and may be no true saddle.", "Some of these results are doubtful; see the notes after them."], "sort": "exchange of its NO₃ with the face's O–H", "lengths_at_its_top_Å": {"O–H, parting": 3.83, "H–O, forming": 0.98, "Hf–O, forming": 1.9}, "barrier_eV": {"r²SCAN+rVV10": 1.48, "rev-vdW-DF2": 1.31, "optB88-vdW": 1.31, "HSE06-D3(BJ)": 1.41, "ωB97M-V": 1.65, "spread": "0.34 eV (23%)"}, "top_eV": {"r²SCAN+rVV10": -2.25, "rev-vdW-DF2": -1.82, "optB88-vdW": -2.17, "HSE06-D3(BJ)": -2.42, "ωB97M-V": -2.29, "spread": "0.60 eV (27%)"}, "reaction_energy_with_the_by_product_in_the_gas_eV": {"r²SCAN+rVV10": -1.59, "rev-vdW-DF2": -1.35, "optB88-vdW": -1.56, "HSE06-D3(BJ)": -1.96, "ωB97M-V": -1.63, "spread": "0.61 eV (38%)"}, "desorption_barrier_of_the_by_product_eV": {"r²SCAN+rVV10": 0.77, "rev-vdW-DF2": 0.56, "optB88-vdW": 0.7, "HSE06-D3(BJ)": 0.61, "ωB97M-V": 0.79, "spread": "0.23 eV (30%)"}, "vibrations": "calculated", "log10_prefactor_per_second_at_250_C": 13.3, "notes_on_the_results": {"doubts": ["An approximate top stands in for its transition state, so its rate is rough."]}}, "log10_rate_of_the_fastest_reaction_per_site_per_second": {"r²SCAN+rVV10": [-2.6, -1.5, 1.1], "rev-vdW-DF2": [-2.4, 0.5, 2.5], "optB88-vdW": [-2.5, 0.3, 2.4], "HSE06-D3(BJ)": [-1.9, -0.6, 1.6], "ωB97M-V": [-2.4, -1.8, -0.3], "spread": [0.7, 2.3, 2.8]}, "other_reactions": [{"equation": "Hf(NO₃)₄ → Hf(NO₃)₃* + NO₃*", "doubts": ["Some of these results are doubtful; see the notes after them."], "r²SCAN+rVV10": {"top_eV": -2.87, "reaction_energy_eV": -3.47}, "notes_on_the_results": {"doubts": ["At 250 °C its product mostly falls back.", "One of its bonds parts where no saddle was located, so its saddle is that of another stage.", "Its reaction energy is that of a lower form of the product, to which no way was calculated."]}}], "notes_on_the_results": {"doubts": ["The face has rearranged under the bound molecule, in that 1 of its Zr–O bonds parted. The binding includes that, and no barrier to it was searched for.", "The bound molecule has a bond far longer than in the gas (Hf–O, by 63%), so it's only loosely called whole. Its binding, and the barriers that count from it, are those of a molecule that has already opened or partly come apart."]}}}, "comparison": {"about": "These are calculated steps on ideal slabs, and no forecast of whether or where a film grows, even where the methods agree. A rule that we built on such steps called 22 of 50 published cases of selective deposition rightly (44%), where always saying “no selectivity” gets 25. What follows comes from the same states as the rates above. The precursor's uptake is how often an empty site gains it for at least a second. Where the bound molecule stays that long, every collision is assumed to count, less any that a calculated saddle before that state turns back. Otherwise it's the collisions times the chance of its likeliest reaction that leaves its central atom there. It has a range where a product can fall back or carry that atom off, or where the whole molecule, if it ignored its neighbours, would fill most sites but leaves within a second, as the further step that uses that state up takes a second or no time. Where r²SCAN+rVV10 has a by-product leave within that second, its calculated exit is the further step, and gives no range.", "log10_of_the_precursor's_uptake_on_Cu(111)_over_that_on_ZrO₂": {"r²SCAN+rVV10": [0.0, 0.0, 0.0], "rev-vdW-DF2": [0.0, 0.0, 0.0], "optB88-vdW": [0.0, 0.0, 0.0], "spread": [0.0, 0.0, 0.0]}, "at_250_C": "By r²SCAN+rVV10, on Cu(111) the precursor is taken up by reacting (Hf(NO₃)₄ → HfN₄O₁₂*, with its ring open), at about 10^4 s⁻¹. On Cu(111) DFT didn't search for a barrier on the way to that path's start, so the rate may be too high. On ZrO₂ the precursor binds by 3.7 eV and stays, and is assumed to be taken up at every collision, which is an upper limit, as any barrier on its way in is left out. On ZrO₂ its bound state already has a bond far longer than in the gas, and so is partly reacted. On ZrO₂ the face has to rearrange to reach its bound state. Its calculated uptake is within tenfold on the two by all 3 methods. It's over 1 s⁻¹ on both by all 3 methods."}, "run_times": {"about": "Measured hours of all the calculations that this pair draws on, most of which other records share. A card is a GPU.", "programs": ["dft", "dft", "PET-MAD-S 1.6.0", "dft-python", "simple-dftd3 1.7"], "r²SCAN+rVV10": {"core_hours": 493.86, "card_hours": 0.1}, "rev-vdW-DF2": {"core_hours": 23.56}, "optB88-vdW": {"core_hours": 15.96}, "HSE06-D3(BJ)": {"core_hours": 28.72, "card_hours": 0.01}, "ωB97M-V": {"core_hours": 184.47, "card_hours": 0.02}, "searches, and other runs": {"core_hours": 169.29, "card_hours": 0.14}}}